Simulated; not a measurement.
{"title": "Selective deposition: binding and first reactions of Hf(OiPr)₄ [tetraisopropoxohafnium] on amorphous WO₃ with 4.1 OH per nm² (a model of tungsten's native oxide)", "notation": "A star marks what is bound to the surface. OiPr is isopropoxo.", "series": [{"series": "Selective deposition: Hf(OiPr)₄ [tetraisopropoxohafnium] on each surface", "what_changes": "the surface"}, {"series": "Selective deposition: each precursor on amorphous WO₃ with 4.1 OH per nm² (a model of tungsten's native oxide)", "what_changes": "the precursor"}], "method": {"slab": "The slab is a free film of fixed area, which a learned potential quenched from the melt, gave three split water molecules on top, and annealed. r²SCAN+rVV10 then relaxed it, and found no lower form in three anneals of 2 ps from 700 K. Its lower part is held, and its back is bare. For this record DFT relaxed all but the 41 held atoms of the slab's 105 (W₂₄H₆O₇₅), in a periodic cell of 13.00 by 13.00 Å at 120° (1.46 nm²) that is 35 Å high.", "dft": "Plane-wave PAW DFT, with a cutoff of 540 eV (around which the plane waves fade out), the Γ point alone, Gaussian smearing of 0.01 eV and a dipole correction. Each gas is one molecule in a box, at the same cutoff. Structures were converged on r²SCAN+rVV10's own forces, to 0.03 eV/Å unless a doubt says otherwise, by our optimiser, in which a learned potential only chooses the next point. Each energy is then a single point with a search for lower electronic states, magnetic ones included. The values in HSE06-D3(BJ), optB88-vdW, rev-vdW-DF2 and ωB97M-V are such single points on r²SCAN+rVV10's structures, and not those methods' own minima or saddles.", "search_for_poses": "Poses of the whole molecule were proposed by the learned potential PET-MAD-S 1.6.0 and another learned potential, from 240 starts and by brief heating. DFT relaxed 6 of the lowest. The bound state is the lowest that stayed whole, of those and of the reactions' own starts, and a lower one may exist.", "search_for_reactions": "The sorts of reaction were chosen by rule, from the molecule's groups and the face's sites. Each was searched with the potential PET-MAD (PET-MAD-S 1.6, learned from r²SCAN without spin), with D3(BJ) added, from many docked starts at a few sites of each kind and from the lowest poses, by climbing from half-made bonds and by driving them. A second search with a learned potential proposed further paths. DFT followed the likeliest paths of the likeliest sorts, going by their tops and by how firmly their products are held. A product is its own path's, and a lower one may lie at another site. A saddle has a negative curvature in DFT, and was followed down on both sides. No barrier was searched for between the gas, the bound state and a path's own start. A lower path, or another reaction altogether, may exist.", "warnings": "The optimiser's points go through the program's interface for dynamics, which can warn of a trajectory's energy whenever the search jumps to an unrelated structure. A real change of electronic state at a given structure shows against its single point, and is then listed as a doubt.", "states": "All of these are r²SCAN+rVV10's, unless a key names another method. An atom's number is its place in the cell, and a bonded neighbour is any atom within about 1.3 times the sum of the covalent radii, which at a saddle can be a mere contact. Energies count from the surface before the step, with any arriving gas far away. An imaginary wavenumber is from DFT's curvature along a direction that the optimiser's model gave, so its size is a lower limit. A slab's gap and edges are those of the whole thin slab at its k-points, surface states and underside included, so they aren't the material's own. Where a molecule has no bound empty level, its LUMO is a state of its box. The dipole is the whole cell's, and is positive where its positive end is on top. Positions are those of the molecule and the atoms that hold it, with the vacuum along +z."}, "known_errors": ["This method's transition states missed our check against measurements: r²SCAN+rVV10 put 18 of 19, mostly of small molecules on silicon and metals, lower against the gas than experiments do, and was off by 0.38 eV on average (76% of their mean size, or 3.7 decades in a rate at 250 °C), and rev-vdW-DF2 by 0.30 eV (59%). A second check judged r²SCAN+rVV10's mean errors by pass marks that we fixed beforehand. Its measurements are mostly of small molecules, and its desorptions mostly of weakly bound ones, near 200 K. The 55 free-energy barriers to desorption from metals were 22% off, mostly too high, which passes, but is no better than guessing one value for all (rev-vdW-DF2 was 30% off, mostly too low, and misses). Without Au and Ag r²SCAN+rVV10's error is 32%, which would miss. The 31 on bare oxides and graphite were 18% off, which passes (rev-vdW-DF2 was 29% off, and misses). The 20 prefactors of desorption were 1.5 decades off, mostly too high, which only just passes, but is no better than guessing one value for all. The 16 free-energy barriers to a first reaction on metals were 26% off, mostly too low, which misses (rev-vdW-DF2 was 26% off, mostly too low, and misses). The 14 free-energy barriers to a layer's decomposition on metals were 51% off, mostly too high, which misses, and is no better than guessing one value for all (rev-vdW-DF2 was 50% off, and misses). The worst was four times too high, in a perfect layer that left its fragments no free site, and 3 more layers gave no value. The 10 chances that a precursor reacts at a collision were 4.2 decades off, too high in 8, which misses, and is no better than guessing one value for all (rev-vdW-DF2 was 4.0 decades off, too high in 8, and misses). About half of those references are our estimates from the dose that saturates a face, whereas the calculation is for its best site. The 12 chances that H₂ or CH₄ reacts at a collision with a metal were 1.6 decades off, too high in 12, which passes (rev-vdW-DF2 was 1.0 decades off, too high in 10, and passes). The 43 full layers' densities were 27% off, which misses. On metals the outcome was right for 42 of 43 molecules that react on heating, and 18 of 27 that leave whole, which misses. Another 5 of its slowest cases hadn't ended. No rate was checked for a precursor of Mo, Ru or Hf, on a native oxide, or for any precursor on a layer.", "In r²SCAN+rVV10, 39 bound states moved by 0.02 eV on average (1% of the binding), and by 0.2 eV at most. The tops of 34 fastest reactions moved by 0.11 eV (11% of the barrier): four were lower by 0.1 to 0.5 eV, and three were higher, the worst by 0.8 and 1.2 eV. Once a slower reaction's top fell by 0.5 eV, which made it the fastest. Both searches share their potentials and their rules for sites, so they can miss the same path.", "Outside the rates, energies are electronic ones, extrapolated to no smearing, with no zero-point, thermal or entropy terms and no spin–orbit coupling. They hold for this slab and coverage, and the slab's size wasn't varied for this case.", "The face is one ideal slab, without steps, defects or impurities other than any that its description names, and it carries one such molecule in each cell.", "These are calculated steps on ideal slabs, and no forecast of whether or where a film grows, even where the methods agree. A rule that we built on such steps called 22 of 50 published cases of selective deposition rightly (44%), where always saying “no selectivity” gets 25."], "doubts": ["This is one patch of 1.5 nm² of one glass, whose sites differ from each other and from other patches'. All of its W is W(VI), where a real native oxide has lower oxides and the metal beneath it, which can take or give electrons.", "Some of these results are doubtful; see the notes after them."], "binding": {"value": {"quantity": "adsorption energy, which is negative where it binds. With its sign turned it's the barrier to desorption, if none lies in the way of adsorption", "eV": {"r²SCAN+rVV10": -2.45, "HSE06-D3(BJ)": -1.94, "optB88-vdW": -2.53, "rev-vdW-DF2": -1.96, "ωB97M-V": -2.44}, "agreement": "The slab's 5 methods with dispersion agree on the sign, and span 0.59 eV, or 24% of r²SCAN+rVV10's value."}, "relaxed_poses_above_the_lowest_in_r²SCAN+rVV10_eV": "0.00, 0.06, 0.21 (it reacted), 0.22 (it reacted), 0.60, 0.60. These are the relaxations' own energies, before any search for a lower magnetic state.", "held_by": "2 bonds between its O and the face's W and 2 bonds between its Hf and the face's O", "shortest_distances_Å": {"its O to the face's W": 2.03, "its Hf to the face's O": 2.18}, "its_most_stretched_bond": "Hf–O, by 18%", "states": {"the surface alone": {"bonded_neighbours_Å": {"W29": "O74 1.69, O63 1.78, O26 1.82, O18 1.84", "O55": "W17 1.71"}, "bader_charges_e": {"W29": 2.98, "O55": -0.89}, "gap_eV": {"r²SCAN+rVV10": 2.83, "HSE06-D3(BJ)": 3.83}, "band_edges_from_the_vacuum_eV": {"r²SCAN+rVV10": {"highest_filled": -8.19, "lowest_empty": -5.36}, "HSE06-D3(BJ)": {"highest_filled": -8.97, "lowest_empty": -5.14}}, "dipole_e_Å": 0.36}, "the free molecule": {"bonded_neighbours_Å": {"Hf106": "O121 1.92, O132 1.92, O143 1.92, O110 1.92", "O110": "C108 1.41, Hf106 1.92"}, "bader_charges_e": {"Hf106": 2.64, "O110": -1.27}, "homo_lumo_gap_eV": {"r²SCAN+rVV10": 5.94, "HSE06-D3(BJ)": 6.44}}, "the bound molecule": {"bonded_neighbours_Å": {"W29": "O74 1.69, O63 1.86, O26 1.87, O110 2.03, O121 2.08, O18 2.29", "O55": "W17 1.79, Hf106 2.18", "Hf106": "O132 1.90, O143 1.91, O121 2.14, O55 2.18, O18 2.21, O110 2.27", "O110": "C108 1.46, W29 2.03, Hf106 2.27"}, "bader_charges_e": {"W29": 3.08, "O55": -1.08, "Hf106": 2.68, "O110": -1.19, "sum over the atoms from the gas": 0.28}, "gap_eV": {"r²SCAN+rVV10": 1.99, "HSE06-D3(BJ)": 2.96}, "dipole_e_Å": 1.26}}, "vibrations": {"method": "r²SCAN+rVV10, harmonic, with imaginary wavenumbers written as negative", "moving_atoms": "C12H28HfO6", "zero_point_energy_less_the_reactants_eV": 0.12, "wavenumbers_per_cm": [3130, 3124, 3119, 3114, 3114, 3107, 3104, 3102, 3101, 3101, 3098, 3097, 3097, 3096, 3093, 3089, 3075, 3049, 3034, 3031, 3025, 3019, 3016, 3014, 3014, 3012, 3006, 2946, 1502, 1499, 1498, 1493, 1486, 1484, 1483, 1479, 1476, 1474, 1472, 1471, 1469, 1467, 1466, 1465, 1404, 1402, 1397, 1393, 1387, 1383, 1380, 1376, 1374, 1369, 1367, 1365, 1357, 1355, 1348, 1338, 1197, 1191, 1184, 1182, 1177, 1160, 1154, 1150, 1149, 1149, 1122, 1110, 1051, 1036, 948, 940, 939, 937, 937, 932, 925, 921, 919, 917, 866, 860, 849, 826, 809, 669, 579, 568, 551, 540, 512, 489, 470, 459, 456, 437, 427, 420, 416, 394, 372, 356, 313, 308, 295, 286, 283, 276, 274, 268, 260, 257, 247, 237, 237, 229, 206, 203, 171, 155, 140, 121, 116, 115, 110, 107, 97, 83, 81, 76, 61, 61, 50, 40, 33, 25, 14]}, "positions_Å": "W17 11.93 0.33 15.56; O18 13.25 -0.98 15.90; O26 15.82 -0.49 14.50; W29 15.44 -1.63 15.93; O55 11.88 0.65 17.33; O63 14.94 -3.12 14.94; O74 17.03 -2.01 16.37; Hf106 13.21 -0.88 18.10; C107 16.83 -0.13 18.99; C108 16.09 0.71 17.97; C109 17.02 1.41 17.01; O110 15.14 -0.09 17.21; H111 17.48 0.52 19.58; H112 17.45 -0.88 18.49; H113 16.13 -0.63 19.66; H114 15.46 1.45 18.48; H115 17.69 0.69 16.54; H116 17.63 2.14 17.55; H117 16.48 1.93 16.23; C118 15.98 -4.46 17.88; C119 14.69 -3.77 18.28; C120 14.59 -3.58 19.78; O121 14.59 -2.46 17.65; H122 16.05 -4.61 16.81; H123 16.00 -5.45 18.34; H124 16.85 -3.90 18.22; H125 13.84 -4.35 17.92; H126 13.67 -3.07 20.06; H127 15.44 -2.99 20.15; H128 14.60 -4.55 20.27; C129 10.81 -4.14 19.16; C130 10.61 -2.84 18.41; C131 9.42 -2.05 18.91; O132 11.77 -2.03 18.54; H133 10.95 -3.96 20.22; H134 11.68 -4.68 18.77; H135 9.93 -4.78 19.03; H136 10.49 -3.06 17.35; H137 9.53 -1.82 19.98; H138 9.33 -1.11 18.36; H139 8.49 -2.62 18.77; C140 13.46 -0.09 22.14; C141 13.82 0.74 20.92; C142 12.97 1.99 20.79; O143 13.66 -0.05 19.77; H144 14.07 -0.99 22.18; H145 12.41 -0.38 22.09; H146 13.62 0.48 23.06; H147 14.88 1.03 20.98; H148 13.24 2.54 19.89; H149 13.11 2.65 21.65; H150 11.91 1.72 20.73"}, "notes_on_the_binding": ["HSE06-D3(BJ)'s values are less sure, since the program warned of the surface alone and the bound molecule (dispersion reference change)."], "reactions": [{"sort": "exchange of its OiPr with the face's O–H", "equation": "O–H* + Hf(OiPr)₄ → O–Hf(OiPr)₃* + iPrOH", "reacting_bonds": {"where_the_path's_search_began": "at an O atom bonded to one W, with the proton of a neighbour, an OH bonded to one W", "bonds_to_form": ["H102–O121", "Hf106–O55"], "bonds_to_break": ["O56–H102"], "bonds_free_to_break_or_stay": ["Hf106–O121"]}, "outcome": "No barrier was found along this path. DFT followed it downhill to the reacted state. It starts 0.52 eV below the reactants apart, with the gas's nearest atom 2.4 Å from one of the surface's.", "doubts": ["Some of these results are doubtful; see the notes after them."], "values": [{"quantity": "reaction energy with all the products on the surface, from the reactants apart", "eV": {"r²SCAN+rVV10": -2.91, "HSE06-D3(BJ)": -2.96, "optB88-vdW": -2.98, "rev-vdW-DF2": -2.5, "ωB97M-V": -2.94}, "agreement": "The slab's 5 methods with dispersion agree on the sign, and span 0.48 eV, or 16% of r²SCAN+rVV10's value."}, {"quantity": "reaction energy with the by-product in the gas, from the reactants apart", "eV": {"r²SCAN+rVV10": -1.61, "HSE06-D3(BJ)": -1.69, "optB88-vdW": -1.67, "rev-vdW-DF2": -1.38, "ωB97M-V": -1.58}, "agreement": "The slab's 5 methods with dispersion agree on the sign, and span 0.31 eV, or 19% of r²SCAN+rVV10's value."}, {"quantity": "desorption energy of the by-product, which includes the surface's relaxation afterwards, with no barrier searched for", "eV": {"r²SCAN+rVV10": 1.29, "HSE06-D3(BJ)": 1.28, "optB88-vdW": 1.31, "rev-vdW-DF2": 1.11, "ωB97M-V": 1.36}, "agreement": "The slab's 5 methods with dispersion agree on the sign, and span 0.25 eV, or 19% of r²SCAN+rVV10's value."}], "notes": ["HSE06-D3(BJ)'s values are less sure, since the program warned of the surface before the step, the path's end and the surface after the step (dispersion reference change)."], "states": [{"state": "the path's start", "is": "no minimum, but the point from which DFT's free relaxation began, as the potential's search placed it", "energy_eV": -0.52, "lengths_Å": {"H102–O121": 2.87, "Hf106–O55": 3.97, "O56–H102": 0.97, "Hf106–O121": 1.93}}, {"state": "the path's end", "is": "a minimum", "energy_eV": -2.91, "lengths_Å": {"H102–O121": 0.97, "Hf106–O55": 2.23, "O56–H102": 2.36, "Hf106–O121": 2.24}, "bonded_neighbours_Å": {"O55": "W17 1.75, Hf106 2.23", "O56": "W73 1.80, Hf106 2.11", "H102": "O121 0.97", "Hf106": "O132 1.90, O110 1.94, O56 2.11, O143 2.14, O55 2.23, O121 2.24", "O121": "H102 0.97, C119 1.47, Hf106 2.24"}, "bader_charges_e": {"O55": -1.03, "O56": -1.11, "H102": 0.62, "Hf106": 2.72, "O121": -1.19}, "gap_eV": {"r²SCAN+rVV10": 2.18, "HSE06-D3(BJ)": 3.15}, "dipole_e_Å": 1.33, "other_bonds_since_the_reactants": "O56–Hf106 and H98–O143 formed, and O97–H98 parted"}, {"state": "the surface after the step", "is": "a minimum", "lengths_Å": {"Hf106–O55": 2.25}, "bonded_neighbours_Å": {"O55": "W17 1.74, Hf106 2.25", "O56": "W73 1.80, Hf106 2.07", "Hf106": "O132 1.90, O110 1.92, O143 1.98, O56 2.07, O55 2.25"}, "bader_charges_e": {"O55": -1.01, "O56": -1.12, "Hf106": 2.66}, "gap_eV": {"r²SCAN+rVV10": 1.68, "HSE06-D3(BJ)": 2.63}, "band_edges_from_the_vacuum_eV": {"r²SCAN+rVV10": {"highest_filled": -6.44, "lowest_empty": -4.77}, "HSE06-D3(BJ)": {"highest_filled": -7.22, "lowest_empty": -4.59}}, "dipole_e_Å": 0.84, "other_bonds_since_the_reactants": "O56–Hf106 formed"}, {"state": "the leaving gas", "is": "a molecule of C₃H₈O", "lengths_Å": {"H102–O121": 0.96}, "bonded_neighbours_Å": {"H102": "O121 0.96", "O121": "H102 0.96, C119 1.43"}, "bader_charges_e": {"H102": 0.55, "O121": -1.11}, "homo_lumo_gap_eV": {"r²SCAN+rVV10": 6.3, "HSE06-D3(BJ)": 6.89}}], "positions_Å": {"the surface after the step": "W17 11.77 0.47 15.59; O55 11.33 1.06 17.17; O56 10.19 3.46 16.53; W73 10.15 3.70 14.74; Hf106 9.98 2.44 18.32; C107 13.65 2.42 19.26; C108 12.59 1.55 19.90; C109 12.80 1.38 21.39; O110 11.31 2.12 19.68; H111 14.65 1.99 19.40; H112 13.64 3.42 19.70; H113 13.48 2.51 18.18; H114 12.60 0.56 19.42; H115 12.79 2.36 21.88; H116 13.76 0.90 21.60; H117 12.01 0.77 21.83; C129 9.23 6.23 18.62; C130 8.75 5.19 19.61; C131 7.26 5.29 19.89; O132 9.06 3.89 19.13; H133 8.72 6.10 17.66; H134 10.31 6.13 18.45; H135 9.04 7.24 18.99; H136 9.30 5.31 20.56; H137 6.70 5.18 18.96; H138 6.95 4.51 20.58; H139 7.03 6.26 20.32; C140 7.42 0.08 19.91; C141 8.18 -0.20 18.63; C142 9.38 -1.10 18.85; O143 8.60 1.05 18.06; H144 6.58 0.75 19.72; H145 8.07 0.54 20.65; H146 7.02 -0.85 20.33; H147 7.51 -0.67 17.90; H148 9.91 -1.28 17.91; H149 9.07 -2.06 19.26; H150 10.08 -0.64 19.56"}, "notes_on_the_results": {"doubts": ["By the path's end, H98–O143 formed, and O97–H98 parted too. The energies include that."]}}, {"sort": "scission of its Hf–OiPr bond", "equation": "Hf(OiPr)₄ → Hf(OiPr)₃* + OiPr*", "reacting_bonds": {"where_the_path's_search_began": "with the molecule's Hf brought to an O atom bonded to one W, and its O to a W atom bonded to four O, across the bond between those", "bonds_to_form": ["Hf106–O74", "O121–W29"], "bonds_to_break": ["Hf106–O121"], "bonds_free_to_break_or_stay": ["O74–W29"]}, "outcome": "One saddle was found on the path. DFT relaxed another start to a lower form of the product than the path's end, and that gives the reaction energy. No way to it was joined.", "values": [{"quantity": "barrier, from the bound molecule to the highest saddle", "eV": {"r²SCAN+rVV10": 0.95, "HSE06-D3(BJ)": 0.38, "optB88-vdW": 0.8, "rev-vdW-DF2": 0.72, "ωB97M-V": 1.06}, "agreement": "The slab's 5 methods with dispersion span 0.68 eV, or 72% of r²SCAN+rVV10's value."}, {"quantity": "energy of the highest saddle, from the reactants apart", "eV": {"r²SCAN+rVV10": -1.5, "HSE06-D3(BJ)": -1.56, "optB88-vdW": -1.74, "rev-vdW-DF2": -1.24, "ωB97M-V": -1.38}, "agreement": "The slab's 5 methods with dispersion agree on the sign, and span 0.50 eV, or 33% of r²SCAN+rVV10's value."}, {"quantity": "reaction energy with all the products on the surface, from the reactants apart", "eV": {"r²SCAN+rVV10": -1.83, "HSE06-D3(BJ)": -1.77, "optB88-vdW": -2.04, "rev-vdW-DF2": -1.54, "ωB97M-V": -1.58}, "agreement": "The slab's 5 methods with dispersion agree on the sign, and span 0.50 eV, or 27% of r²SCAN+rVV10's value."}], "notes": ["HSE06-D3(BJ)'s values are less sure, since the program warned of the surface before the step, the path's start, the saddle, the path's end and the products together on the surface (dispersion reference change)."], "states": [{"state": "the saddle", "is": "a saddle", "energy_eV": -1.5, "lengths_Å": {"Hf106–O74": 2.02, "O121–W29": 1.9, "Hf106–O121": 2.99, "O74–W29": 1.82}, "angles_deg": {"O121–Hf106–O74": 55, "W29–O74–Hf106": 133, "Hf106–O121–W29": 89, "O74–W29–O121": 82}, "imaginary_wavenumber_per_cm": 54, "bonded_neighbours_Å": {"W29": "O18 1.80, O74 1.82, O63 1.84, O26 1.89, O121 1.90", "O74": "W29 1.82, Hf106 2.02", "Hf106": "O143 1.89, O110 1.92, O132 1.93, O74 2.02", "O121": "C119 1.43, W29 1.90"}, "bader_charges_e": {"W29": 3.11, "O74": -1.13, "Hf106": 2.63, "O121": -1.15, "sum over the atoms from the gas": 0.29}, "gap_eV": {"r²SCAN+rVV10": 1.95, "HSE06-D3(BJ)": 2.93}, "dipole_e_Å": 1.03}, {"state": "the products together on the surface", "bonded_neighbours_Å": {"W29": "O74 1.79, O18 1.79, O121 1.85, O63 1.90, O26 1.93", "O74": "W29 1.79, Hf106 2.14", "Hf106": "O143 1.91, O110 1.91, O132 1.93, O74 2.14, O52 2.28", "O121": "C119 1.43, W29 1.85"}, "bader_charges_e": {"W29": 3.1, "O74": -1.09, "Hf106": 2.66, "O121": -1.09}, "gap_eV": {"r²SCAN+rVV10": 1.51, "HSE06-D3(BJ)": 2.44}, "dipole_e_Å": 0.91}]}], "rates": {"about": "Rates are by transition-state theory, from each named method's energies on r²SCAN+rVV10's structures, with a value for each temperature. The spread is the range of the methods' logarithms. rev-vdW-DF2 and optB88-vdW are close kin, so their agreement shows little. Gases are ideal, with their translation, rigid rotation, symmetry number and spin. Calculated vibrations are r²SCAN+rVV10's harmonic ones, of the whole molecule and of the surface's light atoms that it engages. A small imaginary one counts as real, and any under 50 cm⁻¹ is raised to that. Estimated vibrations come from a rule of ours, which turns a gas's rigid motions into soft vibrations and is fitted to calculated ones, so their prefactors are only typical ones. On 919 calculated states, most of them outside that fit, it misses the free energy's thermal part by 12% on average (about 13-fold in a rate at 280 °C), and by far more with bulky ligands, so it's shifted to match a like calculated state where there is one. Every site is taken to cover 0.2 nm², to match the calculated one, to ignore its neighbours and to trap each molecule that strikes it while it's empty. Desorption follows from that by detailed balance. “At once” marks a constant over kT/h, about 10¹³ s⁻¹, where this theory fails and no spread is given. A reaction's rate is how fast an unreacted site is converted for good, if that were its only reaction. A product can fall back until its by-product leaves, or until a further step uses it up, which is assumed to take a second. Only the time that a site spends unreacted is counted, so a rate can exceed that step's. A reaction with no barrier, whose product lies below the bound molecule, is taken straight from the gas, with no wait as that molecule, so its rate is an upper limit. The rate includes the wait for a molecule, so it can't exceed the collisions, and methods that all reach that limit may still differ on the barrier. Tunnelling, other conformers and a weakly bound molecule's free gliding are left out, so the spread isn't the whole error. These are single steps on an ideal face, and not rates of growth.", "celsius": [150, 250, 350, 450], "gas_pressure_Pa": 10, "log10_collisions_with_a_site_per_second": [4.1, 4.1, 4.0, 4.0], "the_whole_molecule": {"vibrations": "calculated", "entropy_of_adsorption_J_per_mol_K_at_250_C_and_1_bar": -291, "desorption": {"log10_prefactor_per_second_at_250_C": 23.0, "arrhenius_activation_energy_eV_at_250_C": {"r²SCAN+rVV10": 2.32, "rev-vdW-DF2": 1.83, "optB88-vdW": 2.4, "HSE06-D3(BJ)": 1.81, "ωB97M-V": 2.31}, "log10_rate_constant_per_second": {"r²SCAN+rVV10": [-4.6, 0.7, 4.3, 6.8], "rev-vdW-DF2": [1.2, 5.4, 8.2, 10.2], "optB88-vdW": [-5.6, -0.1, 3.6, 6.2], "HSE06-D3(BJ)": [1.5, 5.6, 8.4, 10.4], "ωB97M-V": [-4.5, 0.8, 4.4, 6.9], "spread": [7.1, 5.7, 4.8, 4.2]}}, "log10_share_of_sites_taken_if_it_did_not_react": {"r²SCAN+rVV10": [0.0, 0.0, -0.4, -2.8], "rev-vdW-DF2": [0.0, -1.4, -4.2, -6.3], "optB88-vdW": [0.0, 0.0, -0.1, -2.3], "HSE06-D3(BJ)": [0.0, -1.6, -4.4, -6.4], "ωB97M-V": [0.0, 0.0, -0.5, -2.9], "spread": [0.0, 1.6, 4.3, 4.1]}}, "reactions": [{"equation": "O–H* + Hf(OiPr)₄ → O–Hf(OiPr)₃* + iPrOH", "note": "No barrier was found on the path to its product, so its rate is an upper limit.", "vibrations": "calculated", "desorption_of_its_by_product": {"log10_prefactor_per_second_at_250_C": 18.5, "arrhenius_activation_energy_eV_at_250_C": {"r²SCAN+rVV10": 1.15, "rev-vdW-DF2": 0.97, "optB88-vdW": 1.17, "HSE06-D3(BJ)": 1.13, "ωB97M-V": 1.22}, "log10_rate_constant_per_second": {"r²SCAN+rVV10": [4.7, 7.4, 9.2, 10.4], "rev-vdW-DF2": [6.9, 9.1, 10.6, 11.7], "optB88-vdW": [4.6, 7.2, 9.0, 10.3], "HSE06-D3(BJ)": [5.0, 7.6, 9.3, 10.5], "ωB97M-V": [3.9, 6.7, 8.6, 9.9], "spread": [3.0, 2.4, 2.0, 1.8]}}, "log10_chance_that_a_colliding_molecule_reacts_before_it_leaves": {"r²SCAN+rVV10": [0.0, 0.0, 0.0, 0.0], "rev-vdW-DF2": [0.0, 0.0, 0.0, 0.0], "optB88-vdW": [0.0, 0.0, 0.0, 0.0], "HSE06-D3(BJ)": [0.0, 0.0, 0.0, 0.0], "ωB97M-V": [0.0, 0.0, 0.0, 0.0], "spread": [0.0, 0.0, 0.0, 0.0]}, "log10_rate_per_site_per_second_if_it_were_the_only_reaction": {"r²SCAN+rVV10": [4.1, 4.1, 4.0, 4.0], "rev-vdW-DF2": [4.1, 4.1, 4.0, 4.0], "optB88-vdW": [4.1, 4.1, 4.0, 4.0], "HSE06-D3(BJ)": [4.1, 4.1, 4.0, 4.0], "ωB97M-V": [4.1, 4.1, 4.0, 4.0], "spread": [0.0, 0.0, 0.0, 0.0]}}, {"equation": "Hf(OiPr)₄ → Hf(OiPr)₃* + OiPr*", "note": "By r²SCAN+rVV10 at 150 °C its product mostly falls back, so its rate rests on the assumed further step, and would be higher if that is quicker.", "vibrations": "calculated and estimated", "over_its_transition_state_from_the_bound_molecule": {"log10_prefactor_per_second_at_250_C": 13.1, "log10_rate_constant_per_second": {"r²SCAN+rVV10": [1.3, 3.5, 5.1, 6.2], "rev-vdW-DF2": [4.0, 5.8, 6.9, 7.8], "optB88-vdW": [3.1, 5.0, 6.3, 7.2], "HSE06-D3(BJ)": [8.0, 9.0, 9.7, 10.2], "ωB97M-V": [0.0, 2.5, 4.2, 5.4], "spread": [8.0, 6.5, 5.5, 4.8]}}, "log10_rate_per_site_per_second_if_it_were_the_only_reaction": {"r²SCAN+rVV10": [-5.1, -3.8, -3.3, -5.0], "rev-vdW-DF2": [-2.8, -3.3, -5.5, -7.1], "optB88-vdW": [-3.7, -2.6, -2.0, -3.6], "HSE06-D3(BJ)": [0.2, -1.0, -3.6, -5.5], "ωB97M-V": [-8.0, -6.1, -5.3, -6.8], "spread": [8.2, 5.1, 3.5, 3.5]}}]}, "notes_on_the_results": {"doubts": ["D3's coefficients for W switch near these structures, by a step of about 0.13 eV for each such atom, so HSE06-D3(BJ)'s values are less sure."]}, "run_times": ["placing of the adsorbate's starts, by geometry alone: 12 s on 4 vCPUs (Intel Xeon).", "relaxations with a learned potential, and not DFT, 2 runs (150 atoms): 4 to 43 s each on one shared H100.", "anneals by molecular dynamics, and relaxations with a learned potential, and not DFT, 3 runs (138 to 150 atoms): 43 to 98 s each on one shared H100.", "search for poses with the learned potential PET-MAD-S 1.6.0 and D3 (150 atoms): 2,097 s on 16 vCPUs (AMD EPYC).", "r²SCAN+rVV10 relaxation, with the learned potential PET-MAD choosing the steps, 14 runs (105 to 150 atoms): 45 to 2,847 s each on 16 vCPUs (AMD EPYC, Intel Xeon).", "r²SCAN+rVV10 single point, with a search for lower electronic states, 14 runs (105 to 150 atoms): 93 to 617 s each on 16 vCPUs (AMD EPYC, Intel Xeon).", "r²SCAN+rVV10 relaxation of a molecule in the DFT code, with the learned potential PET-MAD choosing the steps (45 atoms): 133 s on 16 vCPUs (AMD EPYC).", "r²SCAN+rVV10 single point of a molecule in the DFT code, with a search for lower electronic states (45 atoms): 87 s on 16 vCPUs (AMD EPYC).", "search for the step's paths with the learned potential PET-MAD and D3(BJ), 2 runs (150 atoms): 4,575 to 5,304 s each on 32 vCPUs (AMD EPYC, Intel Xeon).", "first guesses at the step's saddles with the learned potential PET-MAD and D3(BJ), 2 runs (150 atoms): 602 to 766 s each on 16 vCPUs (AMD EPYC).", "searches for saddles and their ends with a learned potential, and not DFT, 6 runs (150 atoms): 45 to 453 s each on one shared H100.", "turning groups about their bonds, with no energies, 2 runs: 4 s each on 4 vCPUs (AMD EPYC).", "checks of the proposed structures with the learned potential PET-MAD and D3(BJ), 2 runs (150 atoms): 527 to 1,740 s each on 8 vCPUs (Intel Xeon).", "r²SCAN+rVV10 search for saddles and their ends in the DFT code, with the learned potential PET-MAD choosing the steps, 2 runs (150 atoms): 659 to 2,319 s each on 32 vCPUs (AMD EPYC, Intel Xeon).", "r²SCAN+rVV10 relaxation of a molecule in the DFT code, with the learned potential PET-MAD choosing the steps (12 atoms): 27 s on 8 vCPUs (AMD EPYC).", "r²SCAN+rVV10 single point of a molecule in the DFT code, with a search for lower electronic states (12 atoms): 51 s on 8 vCPUs (Intel Xeon).", "rev-vdW-DF2 single point of a molecule in the DFT code, with a search for lower electronic states (45 atoms): 51 s on 16 vCPUs (AMD EPYC).", "optB88-vdW single point of a molecule in the DFT code, with a search for lower electronic states (45 atoms): 54 s on 16 vCPUs (AMD EPYC).", "HSE06-D3(BJ) single point of a molecule in the DFT code, with a search for lower electronic states (45 atoms): 15 s on one H200.", "ωB97M-V single point of a molecule in the DFT code, with a search for lower electronic states (45 atoms): 24 s on one H200.", "rev-vdW-DF2 single point of a molecule in the DFT code, with a search for lower electronic states (12 atoms): 28 s on 8 vCPUs (Intel Xeon).", "optB88-vdW single point of a molecule in the DFT code, with a search for lower electronic states (12 atoms): 111 s on 8 vCPUs (Intel Xeon).", "HSE06-D3(BJ) single point of a molecule in the DFT code, with a search for lower electronic states (12 atoms): 42 s on 8 vCPUs (Intel Xeon).", "ωB97M-V single point of a molecule in the DFT code, with a search for lower electronic states (12 atoms): 89 s on 8 vCPUs (Intel Xeon).", "rev-vdW-DF2 single point, with a search for lower electronic states, 3 runs (105 to 150 atoms): 54 to 208 s each on 16 vCPUs (AMD EPYC, Intel Xeon).", "optB88-vdW single point, with a search for lower electronic states, 3 runs (105 to 150 atoms): 71 to 208 s each on 16 vCPUs (AMD EPYC, Intel Xeon).", "HSE06-D3(BJ) single point, with a search for lower electronic states (105 atoms): 20 s on one H200.", "ωB97M-V single point, with a search for lower electronic states (105 atoms): 62 s on one H200.", "rev-vdW-DF2 single points on 2 structures in the DFT code, with a search for lower electronic states (150 atoms): 449 s on 16 vCPUs (Intel Xeon).", "optB88-vdW single points on 2 structures in the DFT code, with a search for lower electronic states (150 atoms): 123 s on 16 vCPUs (AMD EPYC).", "HSE06-D3(BJ) single points on 2 structures in the DFT code, with a search for lower electronic states (150 atoms): 3,495 s on 16 vCPUs (Intel Xeon).", "a run of the DFT code that needed more memory, 2 runs (138 to 150 atoms): 583 to 4,614 s each on 16 vCPUs (AMD EPYC, Intel Xeon).", "ωB97M-V single points on 2 structures in the DFT code, with a search for lower electronic states (150 atoms): 7,918 s on 32 vCPUs (Intel Xeon).", "rev-vdW-DF2 single points on 3 structures in the DFT code, with a search for lower electronic states (150 atoms): 647 s on 16 vCPUs (Intel Xeon).", "optB88-vdW single points on 3 structures in the DFT code, with a search for lower electronic states (150 atoms): 326 s on 16 vCPUs (Intel Xeon).", "HSE06-D3(BJ) single points on 3 structures in the DFT code, with a search for lower electronic states (150 atoms): 1,677 s on 16 vCPUs (AMD EPYC).", "ωB97M-V single points on 3 structures in the DFT code, with a search for lower electronic states (150 atoms): 3,761 s on 32 vCPUs (AMD EPYC).", "r²SCAN+rVV10 force constants by finite differences in the DFT code, 30 runs (45 to 150 atoms): 188 to 4,412 s each on 16 vCPUs (AMD EPYC, Intel Xeon).", "HSE06-D3(BJ) single point, with a search for lower electronic states, 2 runs (150 atoms): 450 to 461 s each on 16 vCPUs (AMD EPYC).", "ωB97M-V single point, with a search for lower electronic states, 2 runs (150 atoms): 2,195 to 3,214 s each on 16 vCPUs (AMD EPYC, Intel Xeon).", "r²SCAN+rVV10 force constants by finite differences in the DFT code (12 atoms): 342 s on 8 vCPUs (AMD EPYC)."]}